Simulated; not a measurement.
{"formula": "NbVS4", "space_group": "Cmm2", "property": "band gap and magnetic moments under pressure", "method": {"name": "r²SCAN+rVV10, from cells of slightly less and more volume with the shape and atoms relaxed, at 0 K", "program": "dft", "known_error": "In our tests of r²SCAN on nine mostly stiff crystals without moments, the gap's dE/d ln V was on average 1.0 eV from the measured one and its dE/dP 7 meV per GPa, though a soft crystal's error per GPa can be many times that, and those tests say nothing of a magnet's slopes."}, "notes": ["Its molecules, chains or layers are only weakly bound to one another, so the modulus, and any slope per GPa, is rough.", "The remaining notes are on the crystal's structure and ground state.", "Without a U, the gap in r²SCAN+rVV10 of a compound with moments on an open d shell can be several times too narrow.", "r²SCAN+rVV10 can choose the wrong magnetic order, or give one to a crystal that really has none."], "caution": "Some of these results are doubtful; see the notes after them.", "structure": {"cell": {"a": 3.28, "b": 12.338, "c": 5.639}, "sites": [["Nb", "2a", 0, 0, 0], ["V", "2b", 0, 0.5, 0.5026], ["S", "4e", 0, 0.1222, 0.6604], ["S", "4e", 0, 0.3754, 0.1777]], "relaxed_in": "r²SCAN+rVV10", "starting_structure": "a calculated one from the Open Quantum Materials Database"}, "values": {"gap_slope_with_pressure_meV_per_GPa": null, "gap_slope_with_log_volume_eV": null, "least_direct_gap_slope_with_log_volume_eV": null, "log_moment_slope_with_log_volume": 0.6, "hydrostatic_bulk_modulus_GPa": 34.3}, "ground_state": {"method": "r²SCAN+rVV10", "program": "dft", "energy_above_hull_meV_per_atom": 43, "band_gap_eV": 0.41, "magnetic_order": "antiferromagnetic"}, "notes_on_the_results": {"notes": ["With 2% less and more volume (steps of 0.02 in ln V), and the shape and atoms relaxed, in the same magnetic order, the pressure changes by +0.77 and −0.60 GPa, which is a bulk modulus of 34.3 GPa. Each 1% of volume changes a by 0.10%, b by 0.77% and c by 0.13%.", "The r²SCAN+rVV10 gap changes by −98 meV when squeezed and by +34 meV when stretched. Those make no single slope. The squeezed side alone gives a dE/d ln V of 4.92 eV and the stretched side 1.69, and neither counts as a result.", "The least direct gap changes by −83 meV when squeezed and by +24 meV when stretched. Those make no single slope. The squeezed side alone gives a dE/d ln V of 4.17 eV and the stretched side 1.22, and neither counts as a result.", "The integral of the spin density's size, which is 0.34 μB per atom, changes by −1.29% when squeezed and by +1.11% when stretched, so d ln m/d ln V is 0.60.", "In this method a strain lowers the structure's energy, so it is mechanically unstable, and these results are for it with its symmetry kept.", "The remaining notes are on the crystal's structure and ground state.", "The crystal's relaxation moved far from the starting structure."]}, "run_times": {"this_property": ["r²SCAN+rVV10 relaxation in a fixed cell, 6 runs (12 atoms, 192 k-points, spin-polarised): from 13 s (1 step) to 24 s (4 steps) on 16 vCPUs (AMD EPYC), summing to 2.0 min.", "r²SCAN+rVV10 single point with band energies, 3 runs (12 atoms, 192 k-points, bands at 53 k-points, spin-polarised): 17 to 19 s each on 16 vCPUs (AMD EPYC), summing to 54 s.", "Together these used 46 vCPU-minutes."]}}